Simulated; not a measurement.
{"formula": "Tb2Re3Si5", "space_group": "P4/mnc", "property": "orbital make-up of the electronic states", "method": {"name": "r²SCAN, with Löwdin's projections of the states", "program": "our DFT code", "known_error": "In our tests on 61 crystals, our DFT code and VASP agreed within 0.05 eV on a centre and 1 point on a share nine times in ten, but another choice of orbitals often changes a share by 10 to 60% of itself, and typically moves a centre by 0.1 eV, or by 0.3 for an early metal's d and 0.7 for a metal's p."}, "notes": ["Our DFT code projects the states on free atoms' orbitals, made orthogonal by Löwdin's method, and our own script averages over energy, so counts and shares are approximate.", "A shell's centre is the mean energy of the middle 80% of its filled states, over all its element's atoms, and its marks are the means around their 10% and 90% points. Its count includes its share of the bonds, so a formally empty shell has one too.", "Energies are from the Fermi level, and states are counted down to −12 eV, or −17 for Tb 5d and Si 3p. A shell may have gaps between its marks, so its centre is a mean and needn't be a level. Weight in a distant band can pull a mark far out, and the centre too.", "Densities of states are of both spins, and are converged to about 5%, except beside narrow peaks and in dips. Those at the Fermi level are averaged over about 0.1 eV, so beside a steep edge they take in its tail.", "The rest of the states lies in shells that aren't named, such as most elements' outer s, or in no orbital, as between the atoms. Most metals' empty p shells aren't projected on, so their neighbours' counts and shares take in part of that weight.", "The d shell of Tb is wide enough to take in part of the neighbours' states, so its weight in the filled states and at the Fermi level can be too high.", "These states are calculated without spin–orbit coupling, which would split Re 5d.", "The remaining notes are on the crystal's structure and ground state.", "Tb is calculated as trivalent, with its 4f electrons held in the core, so their moment and levels are left out. Its PAW file is pslibrary's, regenerated with an added f projector that was set by agreement with VASP.", "The ground state's values with spin–orbit coupling are our DFT code's without it, plus the changes that VASP finds in r²SCAN, since our DFT code can't add it with our PAW files that hold 4f electrons in the core."], "values": {"filled_shells": {"Tb 5d": {"electrons_per_atom": 2.3, "centre_eV": -3.04, "lower_mark_eV": -8.0, "upper_mark_eV": -0.7}, "Re 5d": {"electrons_per_atom": 6.3, "centre_eV": -2.82, "lower_mark_eV": -6.2, "upper_mark_eV": -0.8}, "Si 3p": {"electrons_per_atom": 2.7, "centre_eV": -4.09, "lower_mark_eV": -8.1, "upper_mark_eV": -1.3}}, "states_at_the_fermi_level_per_eV_per_atom": 0.36, "mean_states_per_eV_per_atom_in_ranges_from_the_fermi_level": {"−1.5 to 0 eV": 0.55, "−0.3 to 0 eV": 0.34, "0 to 0.3 eV": 0.42, "0 to 1.5 eV": 0.36}, "shares_at_the_fermi_level_percent": {"Re 5d": 53, "Tb 5d": 20, "Si 3p": 18, "the rest": 9}, "states_at_the_fermi_level_per_eV_per_atom_of_its_element": {"Tb 5d": 0.36, "Re 5d": 0.65, "Si 3p": 0.13}}, "structure": {"cell": {"a": 10.951, "c": 5.527}, "sites": [["Tb", "8h", 0.0781, 0.2376, 0], ["Re", "4d", 0, 0.5, 0.25], ["Re", "8h", 0.3525, 0.6244, 0], ["Si", "4e", 0, 0, 0.249], ["Si", "8g", 0.172, 0.672, 0.25], ["Si", "8h", 0.1856, 0.4741, 0]], "relaxed_in": "r²SCAN", "starting_structure": "a calculated one from the Materials Project"}, "ground_state": {"method": "r²SCAN", "program": "our DFT code", "energy_above_hull_meV_per_atom": 0, "magnetic_order_without_4f_moments": "none"}, "notes_on_the_results": {"notes": ["Within 1.5 eV of the Fermi level the density of states, per eV and atom and averaged over about 0.1 eV, is highest (0.85) at −1.35 eV. Within 1.5 eV of the Fermi level it is lowest (0.17) at +1.30 eV."]}, "run_times": {"this_property": ["Our DFT code, r²SCAN single point with density of states (40 atoms, 112 k-points, 432-point k-mesh for the density of states): 2.2 min on 16 vCPUs (AMD EPYC)."]}}